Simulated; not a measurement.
{"formula": "Cr3Si", "space_group": "Pm-3n", "property": "a calculation that gave no result", "of": {"calculation": "the phonons' Boltzmann equation", "settings": {"functional": "r2SCAN", "temperature": 300, "grain": 100}}, "method": {"name": "the phonons' Boltzmann equation, for the crystal as relaxed in r²SCAN", "program": "dft"}, "notes": ["The remaining notes are on the crystal's structure and ground state.", "r²SCAN can give a metal moments that are too large, or that the real one lacks, and can choose the wrong order."], "caution": "The crystal's structure or ground state is in some doubt; see the notes after the results.", "structure": {"cell": {"a": 4.509}, "sites": [["Cr", "6c", 0.25, 0, 0.5], ["Si", "2a", 0, 0, 0]], "relaxed_in": "r²SCAN", "starting_structure": "a measured one from the Crystallography Open Database"}, "ground_state": {"method": "r²SCAN", "program": "dft", "energy_above_hull_meV_per_atom": 0, "magnetic_order": "antiferromagnetic"}, "notes_on_the_results": {"notes": ["The conductivity isn't settled, since in 1 of the first 2 pairs of displaced supercells the electrons settled with other magnetic moments than the crystal's at rest. The supercells have other k-points and another smearing than the ground state, which can change a metal's moments too.", "The remaining notes are on the crystal's structure and ground state.", "Learned potentials relaxed some other structures of this formula and put them higher, and DFT didn't calculate them, so one may still be lower.", "In its magnetic order, a distortion strains the crystal by up to 0.4%, which is averaged out in the structure that is given."]}, "run_times": {"this_calculation": ["Drawing of randomly displaced supercells: 1 s on 4 vCPUs (Intel Xeon).", "r²SCAN single point, with its SCF unconverged, 2 runs (40 atoms, 72 k-points, spin-polarised): 17 to 24 min each on 16 vCPUs (AMD EPYC).", "r²SCAN single point, 2 runs (40 atoms, 72 k-points, spin-polarised): 20 to 46 min each on 32 vCPUs.", "r²SCAN single point, 2 runs (24 atoms, 72 k-points, spin-polarised): 2.1 to 5.5 min each on 16 vCPUs.", "Together these used 48 vCPU-hours."]}}